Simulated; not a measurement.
{"formula": "Y4Co3Al16", "space_group": "P4/mmm", "property": "plasma frequency and Fermi velocity", "method": {"name": "r²SCAN", "program": "The DFT code and BoltzTraP2 26.3.1", "known_error": "In our tests on 28 metals, its plasma frequencies missed the measured ones by 13% in the median and were mostly too high, most of all in the magnets Fe and FeSn, at 1.7 and 2.6 times the measured."}, "notes": ["BoltzTraP2 interpolated the bands from 65 irreducible k-points. The sums over the Fermi surface are at 300 K, without spin–orbit coupling. The plasma frequency is Drude's, unscreened. All electrons are taken to have one mean free path λ, which isn't calculated. Correlations that make electrons heavier are left out.", "The remaining notes are on the crystal's structure and ground state.", "r²SCAN puts the magnetic metals Cr, Fe and Co too low in energy beside many of their compounds, so one that has been made can seem unstable, most of all where that element is among its competing phases."], "structure": {"cell": {"a": 5.995, "c": 11.119}, "sites": [["Y", "4i", 0, 0.5, 0.193], ["Co", "1a", 0, 0, 0], ["Co", "2e", 0, 0.5, 0.5], ["Al", "2g", 0, 0, 0.2136], ["Al", "2h", 0.5, 0.5, 0.1927], ["Al", "4j", 0.2756, 0.2756, 0], ["Al", "8r", 0.2495, 0.2495, 0.3853]], "relaxed_in": "r²SCAN", "starting_structure": "a calculated one from the Alexandria database"}, "values": {"plasma_frequency_eV": 2.65, "rms_fermi_velocity_1e5_m_per_s": 4.81, "resistivity_times_mean_free_path_1e-16_ohm_m2": 35.8, "lowest_plasma_frequency_eV": 1.43, "highest_plasma_frequency_eV": 3.08, "resistivity_times_mean_free_path_along_best_axis_1e-16_ohm_m2": 27.2, "resistivity_times_mean_free_path_along_worst_axis_1e-16_ohm_m2": 98.5}, "ground_state": {"method": "r²SCAN", "program": "dft", "energy_above_hull_meV_per_atom": 16, "magnetic_order": "none"}, "notes_on_the_results": {"notes": ["The plasma frequency is 3.08 eV in the ab plane and 1.43 along c, with a root mean square of 2.65. On their own k-mesh, these sums have 0.20 states per eV and atom at the Fermi level.", "The resistivity times λ is 27.2 × 10⁻¹⁶ Ω m² in the ab plane and 98.5 along c, with a harmonic mean of 35.8."]}, "run_times": {"this_property": ["r²SCAN single point with band energies, 3 runs (23 atoms, 128 k-points): from 10 s (bands at 30 k-points) to 29 s (bands at 320 k-points) on 16 vCPUs, summing to 55 s.", "BoltzTraP2, band interpolation and Boltzmann transport, 2 runs (23 atoms, 9 bands): 3 s (65 irreducible k-points) and 4 s (30 irreducible k-points) on 4 vCPUs (Intel Xeon).", "Together these used 15 vCPU-minutes."]}}